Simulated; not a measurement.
{"formula": "CsAlP2Se2S5", "space_group": "C2", "property": "spin–orbit splittings at the band edges", "method": {"name": "r²SCAN with spin–orbit coupling", "program": "dft", "known_error": "In our tests on 11 semiconductors with no atom heavier than tellurium, r²SCAN's split-off energies were typically 5% under the measured ones (in Carrier and Wei, arXiv:cond-mat/0403409), while its gaps are usually too narrow, and its spin splittings have had only one test against measurement (Sakano et al., arXiv:1205.3005)."}, "notes": ["The bands, and so the gap, were made self-consistent with spin–orbit coupling, with no atom moved.", "Coordinates of k are in the reciprocal axes of the conventional cell.", "The remaining notes are on the crystal's structure and ground state.", "The gap in r²SCAN+rVV10 is typically 20 to 30% too narrow, by our tests."], "structure": {"cell": {"a": 8.75, "b": 9.729, "c": 6.773, "beta": 97.39}, "sites": [["Cs", "2a", 0, 0, 0], ["Al", "2b", 0, 0.6048, 0.5], ["P", "4c", 0.1987, 0.2593, 0.5745], ["Se", "4c", 0.1578, 0.6299, 0.2125], ["S", "2b", 0, 0.1306, 0.5], ["S", "4c", 0.1414, 0.4329, 0.7106], ["S", "4c", 0.1824, 0.7742, 0.6618]], "relaxed_in": "r²SCAN+rVV10", "starting_structure": "a calculated one from the Open Quantum Materials Database"}, "values": {"r²SCAN_gap_without_the_coupling_eV": 2.41, "r²SCAN_gap_with_the_coupling_eV": 2.39, "valence_top_at": "near k = (0.21, 0, −0.21)", "conduction_bottom_at": "Γ", "valence_spin_splitting_meV": 38, "conduction_spin_splitting_meV": 0, "conduction_spin_splitting_coefficient_α_eV_Å": 0.18}, "ground_state": {"method": "r²SCAN+rVV10", "program": "dft", "energy_above_hull_meV_per_atom": 6, "magnetic_order": "none"}, "notes_on_the_results": {"notes": ["Without the coupling, neither edge is a threefold level that lies clear of the other bands, so no split-off energy is given.", "Spins at the valence edge: the band's two branches lie 38 meV apart, with their spins along [1 0 0]. The edge is a valley away from the k-points at which time reversal makes them meet, so it has no linear coefficient. Of such points the band comes nearest to the edge at Γ, 26 meV lower, near which its branches part by 2αk, with α of 0.14 eV Å across [2 0 3] and 0.10 along it.", "Spins at the conduction edge: the band's two branches lie within 1 meV of each other. Near Γ they part by 2αk, with a linear coefficient α of 0.18 eV Å along [3 0 2] and next to nothing across it. The spins keep mostly to one axis, along [1 0 −2]. Their component along it makes up 100% of their squared length, with each direction of k weighted by its splitting squared. Rashba's pattern makes up 45% of the spins' squared length, with the same weights."]}, "run_times": {"this_property": ["r²SCAN single point, 2 runs (11 atoms): 15 s (36 k-points) and 40 s (150 k-points) on 4 vCPUs (Intel Xeon).", "r²SCAN single point with band energies (11 atoms, 36 k-points, bands at 85 k-points): 16 s on 16 vCPUs (Intel Xeon).", "r²SCAN single point with band energies (11 atoms, 36 k-points, bands at 30 k-points): 20 s on 4 vCPUs (Intel Xeon).", "r²SCAN+SOC single point with band energies (11 atoms, 36 k-points, with a search for the band edges over many further k-points): 55 s on 16 vCPUs (Intel Xeon).", "Together these used 24 vCPU-minutes."]}}